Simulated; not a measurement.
{"formula": "Cu2HgGeS4", "space_group": "I-42m", "property": "band gap's change with temperature", "method": {"name": "the non-adiabatic theory of Allen, Heine and Cardona, with r²SCAN's electrons and harmonic phonons from displaced atoms in a supercell, and a learned potential's thermal expansion", "program": "VASP 6.6.1, with our DFT code for the Born charges, the electronic permittivity and the expansion's effect on the gap; UPET 0.3.1 for the learned potentials; phonopy 4.13.0 to test the phonons; and our own scripts for the force constants, the longest polar waves, Fröhlich's estimate and the expansion", "known_error": "In our tests on tetrahedral group IV, III–V and II–VI semiconductors, 12 slopes near 300 K were typically 12% off measurement, mostly too gentle, and 15 zero-point shifts 40% off (most against the values in Miglio et al., arXiv:2011.12765), mostly too large in size, but other crystals may err far more: in LiH the method missed nearly all of the gap's measured fall from 0 to 300 K."}, "notes": ["Each shift, and each change of the cell, is from the static crystal, whose atoms are at rest. A band edge's shift is positive upward in energy. The edges' wave vectors are the ground state's, and a real or warm crystal may order its valleys otherwise. Excitons, spin–orbit coupling and the phonons' anharmonicity are left out.", "The thermal expansion is by the quasi-harmonic approximation to first order, in the learned potential PET-OMAD, on a structure that the potential relaxed and DFT didn't. Its strains are put on the cell that is given, and DFT gives their effect on the gap.", "Such potentials' expansions are typically 10 to 20% off measurement, and sometimes far more, and they often err on which axis expands more.", "The phonons were calculated in one supercell, of 64 atoms and with one wave vector for its electrons, and interpolated to a mesh of 16×16×16, with a correction for longer polar waves.", "The interpolation has the atoms' dipoles but not their quadrupoles, which overstates the piezoelectric coupling to sound, and can steepen the gap's fall by a few hundredths of a meV/K.", "With Hg, spin–orbit coupling can change an edge and its shift.", "Fröhlich's binding, αħω, is what the field of the polar phonons alone would give a carrier at its band edge, and is only for comparison. Its mass is the square of the mean of √m over directions and over the edge's bands, a polar phonon's energy from the edge.", "The gap at 300 K is the ground state's gap without spin–orbit coupling plus the shift, so it has that gap's error.", "The remaining notes are on the crystal's structure and ground state.", "The ground state's two gaps alone don't show whether spin–orbit coupling has inverted the bands.", "r²SCAN puts Cu's and Ag's filled d levels too high, so such a compound's gap is typically 0.6 to 1.1 eV too narrow, and can close."], "caution": "Some of these results are doubtful; see the notes after them.", "structure": {"cell": {"a": 5.507, "c": 10.494}, "sites": [["Cu", "4d", 0, 0.5, 0.25], ["Hg", "2a", 0, 0, 0], ["Ge", "2b", 0, 0, 0.5], ["S", "8i", 0.2251, 0.2251, 0.365]], "relaxed_in": "r²SCAN", "starting_structure": "a measured one from the Crystallography Open Database"}, "values": {"slope_at_300_K_meV_per_K": -0.13, "zero_point_shift_meV": -56, "shift_at_300_K_meV": -73, "change_from_0_to_300_K_meV": -17, "band_gap_at_300_K_in_r²SCAN_eV": 0.24, "by_vibrations_at_a_fixed_lattice": {"slope_at_300_K_meV_per_K": 0.02, "zero_point_shift_meV": -33, "shift_at_300_K_meV": -17}, "by_thermal_expansion": {"slope_at_300_K_meV_per_K": -0.15, "zero_point_shift_meV": -23, "shift_at_300_K_meV": -56}, "valence_edge_at_a_fixed_lattice": {"at": "Γ", "slope_at_300_K_meV_per_K": -0.05, "zero_point_shift_meV": 12, "shift_at_300_K_meV": -5}, "conduction_edge_at_a_fixed_lattice": {"at": "Γ", "slope_at_300_K_meV_per_K": -0.03, "zero_point_shift_meV": -21, "shift_at_300_K_meV": -22}, "frohlich_coupling": {"hole": 0.62, "electron": 0.23}, "frohlich_binding_meV": {"hole": 13, "electron": 5}, "frohlich_mass_m_e": {"hole": 0.56, "electron": 0.083}, "mean_electronic_permittivity": 10.5, "mean_static_permittivity": 15.4, "mean_polar_phonon_meV": 22, "mean_phonon_meV": 24, "rms_displacement_along_one_axis_pm": {"S": {"0 K": 5.0, "300 K": 9.9}, "Cu": {"0 K": 5.4, "300 K": 13.0}, "Ge": {"0 K": 4.1, "300 K": 8.8}, "Hg": {"0 K": 4.4, "300 K": 14.2}}, "volume_change_in_a_learned_potential_percent": {"0 K": 0.6, "300 K": 0.85}, "axes_change_at_300_K_in_a_learned_potential_percent": {"a": 0.6, "c": -0.35}}, "measured": ["Measured on Cu2HgGeS4 (high-temperature orthorhombic, Pmn21): band gap 1.6 eV."], "ground_state": {"method": "r²SCAN", "program": "our DFT code", "energy_above_hull_meV_per_atom": 0, "band_gap_eV": 0.31, "band_gap_with_spin_orbit_eV": 0.28, "magnetic_order": "none"}, "notes_on_the_results": {"notes": ["A second learned potential, PET-MAD, gives its own expansion, likewise of a structure that it relaxed, which moves the gap by −14 meV at 0 K and −6 meV at 300 K, with a slope of −0.074 meV/K.", "Halving that mesh moves the shifts at 0 and 300 K by 9 and 4 meV, and the slope by 0.02 meV/K.", "The gap is narrower than any on which the supercell's one wave vector has been tested, so that may screen the vibrations wrongly.", "In VASP's runs for the vibrations, the gap between the wave vectors of the ground state's edges is 0.32 eV before any shift.", "The real gap of some compounds of Cu or Hg widens with warming. If this is such a crystal, even the slope's sign may be wrong. After our tests, and with our DFT code, this method gave PbTe +0.03 meV/K in all and −0.08 at a fixed lattice, against a measured +0.3 to +0.5 (quoted in arXiv:1809.02643)."]}, "run_times": {"this_property": ["Our DFT code, r²SCAN single point, 8 runs (8 atoms, 245 k-points): 6 to 18 s each on 4 vCPUs, summing to 1.8 min.", "Our DFT code, r²SCAN DFPT permittivity and Born charges with their ground state (8 atoms, 245 k-points, 2,400-point k-mesh for the field's response in a reduced basis): 20 min on 16 vCPUs (AMD EPYC).", "The learned potential PET-OMAD, relaxation, and quasi-harmonic phonons in supercells (8-atom unit cell): 2.0 min on 4 vCPUs (AMD EPYC).", "Our DFT code, r²SCAN single point with band energies, 7 runs (8 atoms, 147 k-points, bands at 40 k-points): 16 to 24 s each on 4 vCPUs (AMD EPYC), summing to 2.4 min.", "The learned potential PET-MAD, relaxation, and quasi-harmonic phonons in supercells (8-atom unit cell): 2.2 min on 4 vCPUs (AMD EPYC)."]}}